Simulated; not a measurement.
{"formula": "Mg3CdTe4", "space_group": "P-43m", "property": "point defect", "of": {"defect": "Ni on Mg's site"}, "method": {"name": "HSE06 supercell at one k-point, with the atoms relaxed from where r²SCAN+rVV10 left them after a search in PBEsol, and corrected for its size, with r²SCAN+rVV10's changes of energy in a larger supercell of 96 atoms", "program": "VASP 6.6.1, with our DFT code for the band gap and the permittivities, and pydefect 0.10.1 for the correction", "known_error": "Twelve levels of V to Ni in five semiconductors, none an oxide or halide, lay 0.2 eV too near the valence band on average and up to 0.75; those tests had no larger supercell and no relaxation in the hybrid."}, "notes": ["Charges from +4 to −2 were calculated, in a supercell of 48 atoms whose images lie 11.2 Å apart. There, at one mean-value k-point, away from Γ, VASP relaxed 32 defect structures with PBEsol, and then, with r²SCAN+rVV10, the best at each charge that the defect held. A relaxation stops, often at its first step in the second functional, once it is predicted to gain under 4 meV more in the first or 8 meV in the second, and that gain is counted. One that runs out of steps may have up to 50 meV left. The size correction (after Kumagai and Oba) uses a static permittivity of 7.9.", "Where Ni has a partly filled d or f shell, its levels are less sure, since its starting structures and spins are r²SCAN's, and a hybrid too can misplace such a shell.", "An electron that might trap itself beside it wasn't sought. Only the nearest neighbours are listed, so longer bonds may be left out.", "The remaining notes are on the crystal's structure and ground state.", "The gap in r²SCAN+rVV10 is typically 20 to 30% too narrow, by our tests.", "With spin–orbit coupling a gap in r²SCAN+rVV10 is usually too narrow, so it needn't be nearer the real one than the gap without."], "caution": "Some of these results are doubtful; see the notes after them.", "values": {"host_band_gap_eV": 2.75, "stable_charges": [0, -1], "transition_levels": [{"charges": "0/-1", "above_valence_band_eV": 1.7, "below_conduction_band_eV": 1.06}], "capture_of_a_carrier": {"charge_before": -1, "captures": "hole", "zero_phonon_line_eV": 1.7, "relaxation_energy_eV": 0.21, "mean_phonon_energy_meV": 23, "huang_rhys_factor": 9.0, "classical_barrier_to_nonradiative_capture_eV": 2.65, "emission_peak_if_radiative_eV": 1.49, "emission_width_at_300_K_eV": 0.25}}, "structure": {"cell": {"a": 6.458}, "sites": [["Mg", "3c", 0, 0.5, 0.5], ["Cd", "1a", 0, 0, 0], ["Te", "4e", 0.253, 0.253, 0.253]], "relaxed_in": "r²SCAN+rVV10", "starting_structure": "an ordered model of a disordered alloy, made by putting other elements into a structure from the Materials Project or the Crystallography Open Database and relaxing it with the learned potential PET-OMat"}, "ground_state": {"method": "r²SCAN+rVV10", "program": "our DFT code", "energy_above_hull_meV_per_atom": 2, "magnetic_order": "none"}, "notes_on_the_results": {"notes": ["VASP then relaxed the perfect cell and seven of the defect's structures in HSE06, on the same lattice but without dispersion forces. The perfect cell's atoms hardly moved. The valence-band top is the perfect cell's highest level, moved by r²SCAN's step from its k-point to the true top, and the gap of 2.8 eV is HSE06's by our DFT code. These values leave out spin–orbit coupling, which narrows the ground state's gap by 0.26 eV.", "With r²SCAN+rVV10, VASP also relaxed the states that are stable or nearly so in a larger supercell, of 96 atoms whose images lie 15.8 Å apart, and corrected them likewise. That changed their energies by −0.07 eV at +1, −0.01 eV at 0 and −0.01 eV at −1. HSE06 wasn't run in that cell, and its energies at those charges are given the same changes.", "As the Fermi level rises through the gap, the defect's charge goes from 0 to −1. (0/−1) lies 1.70 eV above the valence-band top and 1.06 eV below the conduction-band bottom. No positive state was found to be stable in the gap (though the crossing (+1/0) lies only 0.13 eV inside the valence band).", "Counting from the valence-band top, the study from r²SCAN+rVV10's energies, in the same gap, has (+1/0) at 0.36 eV; (0/−1) at 1.82 eV.", "At a charge of 0, with two unpaired electrons and 89% of the atoms' spin on one Ni, it has 4 Te at 2.64 Å, where Mg had 4 Te at 2.79 Å. At a charge of −1, with one unpaired electron and 99% of the atoms' spin on one Ni, it has 4 Te at 2.63 Å, where Mg had 4 Te at 2.79 Å.", "In HSE06 some of the charge is in a band at a charge of +3, so that state is left out.", "The defect's own relaxation in HSE06 gained 0.07 eV at +4, 0.09 eV at +2, 0.01 eV at +1, 0.02 eV at 0, 0.03 eV at −1 and 0.00 eV at −2.", "At a charge of −1 the defect can capture a hole from the valence-band top, which frees 1.70 eV. The atoms then move, by 2.7 amu^½ Å in mass-weighted distance, and give 0.21 eV to phonons, so the emission peaks at 1.49 eV. Of that relaxation, 0.09 eV is the correction for the cell's size, mostly for the ions' polarisation beyond it. The motion and its forces are only those within the cell. By the forces that set off that motion, the phonons' mean energy is 23 meV, and so the Huang–Rhys factor is 9.0. That makes the band 0.16 eV wide at half its height in the cold, and 0.25 eV at 300 K. The two states' parabolas cross 2.6 eV up, which is the classical barrier to capture without light. Any error in HSE06's gap passes into these energies. Stiff modes rule the phonons' mean energy, so the Huang–Rhys factor is a lower bound. This isn't the light of a transition within Ni's own d or f shells, which wasn't calculated. In our one test, HSE06 put the emission of C in GaN 0.6 eV too low.", "HSE06 often makes so wide a gap too narrow, by a few tenths of an eV or, in the widest, by over 2 eV, so levels may lie further from one edge or both than is given, and one just inside the true gap may be missed."]}, "run_times": {"this_property": ["Our DFT code, r²SCAN single point, 2 runs (8 atoms): 12 s (32 k-points) and 12 s (128 k-points) on 4 vCPUs (Intel Xeon).", "Our DFT code, r²SCAN single point with band energies, 3 runs (8 atoms): from 7 s (5×5×5 k-mesh, bands at 4 k-points) to 13 s (32 k-points, bands at 19 k-points) on 4 vCPUs (Intel Xeon), summing to 28 s.", "Our DFT code, HSE06 single point (8 atoms, 32 k-points): 16 s on 16 vCPUs (AMD EPYC).", "Our DFT code, r²SCAN DFPT Γ-point phonons, permittivity and Born charges with their ground state (8 atoms, 54 k-points, further k-points of its own for the field's response): 99 s on 4 vCPUs (Intel Xeon 6975P-C).", "pydefect, finite-size charge corrections, 44 runs: 2 to 4 s each on 4 vCPUs, summing to 1.8 min.", "Its runs, timed or not, include those on the perfect crystal, and the semilocal search for the defect's structures."]}}